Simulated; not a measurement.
{"formula": "C14H18CdO12S2", "space_group": "P-1", "property": "Seebeck coefficient against doping and temperature", "of": {"carriers": "electrons"}, "method": {"name": "Boltzmann equation at a constant relaxation time, on r²SCAN's bands with spin–orbit coupling and without rVV10", "program": "The DFT code and BoltzTraP2 26.3.1", "known_error": "In our only tests with gaps over 1 eV in r²SCAN, on three oxides and TiCoSb, whose gaps reach 2.2 eV, it fell short of all 14 measured coefficients, typically by a third. Our checks add no k-points between the lines that a note describes, so a value can occasionally be off by several times what they show, above all where many bands cross near an edge, as in a supercell."}, "notes": ["Each mass is that of one parabolic band with as many electrons and the same conductivity or Seebeck coefficient.", "The values without an axis are for grains of all orientations side by side. In so low a symmetry the axes are the conductivity's principal ones, which are found anew at each doping and temperature.", "While one sign of carrier conducts, the coefficient depends on how the relaxation time changes with energy, and not on its length. The second set of values has scattering in proportion to the density of states, which in doped crystals missed measurements by more, nearly always falling short, and sometimes had the wrong sign.", "The highest power factor is sought among the dopings of 10¹⁷ to 10²¹ per cm³ that give the coefficient the carriers' own sign, and leave the Fermi level within 0.5 eV of the gap.", "Doping only moves the Fermi level in the static crystal's bands, which is crude at 10²¹ per cm³. Phonon drag and polarons are left out, and whether the crystal can be so doped or so heated isn't calculated.", "The remaining notes are on the crystal's structure and ground state.", "The gap in r²SCAN+rVV10 is typically 20 to 30% too narrow, by our tests."], "values": {"net_doping_per_cm3": [1e+18, 1e+19, 1e+20, 1e+21], "seebeck_coefficient_microvolt_per_K": {"300 K": [-641, -443, -247, -68], "600 K": [-699, -501, -302, -103], "900 K": [-721, -523, -324, -118]}, "seebeck_coefficient_with_scattering_by_density_of_states_microvolt_per_K": {"300 K": [-617, -419, -225, -70], "600 K": [-694, -496, -299, -112], "900 K": [-725, -526, -328, -128]}, "seebeck_coefficient_by_axis_microvolt_per_K": {"best conducting": {"300 K": [-645, -447, -251, -74], "600 K": [-705, -507, -309, -109], "900 K": [-726, -528, -329, -122]}, "second": {"300 K": [-617, -419, -221, -46], "600 K": [-673, -475, -276, -80], "900 K": [-702, -503, -304, -105]}, "third": {"300 K": [-655, -457, -257, -49], "600 K": [-688, -490, -290, -77], "900 K": [-704, -506, -306, -95]}}, "conductivity_over_relaxation_time_1e18_per_ohm_m_s": {"300 K": [0.01, 0.1, 1.0, 8.4], "600 K": [0.0087, 0.087, 0.86, 7.4], "900 K": [0.0076, 0.075, 0.74, 6.5]}, "conductivity_over_relaxation_time_by_axis_1e18_per_ohm_m_s": {"best conducting": {"300 K": [0.023, 0.23, 2.2, 19], "600 K": [0.02, 0.2, 2.0, 18], "900 K": [0.018, 0.18, 1.8, 16]}, "second": {"300 K": [0.0053, 0.053, 0.5, 3.0], "600 K": [0.0036, 0.036, 0.35, 2.5], "900 K": [0.0028, 0.028, 0.27, 2.1]}, "third": {"300 K": [0.0031, 0.031, 0.32, 2.6], "600 K": [0.0027, 0.027, 0.26, 2.0], "900 K": [0.0021, 0.021, 0.21, 1.6]}}, "fermi_level_above_the_conduction_band_bottom_eV": {"300 K": [-0.14, -0.08, -0.01, 0.09], "600 K": [-0.32, -0.2, -0.08, 0.08], "900 K": [-0.52, -0.34, -0.16, 0.06]}, "conductivity_mass_in_electron_masses": {"300 K": [2.7, 2.7, 2.8, 3.4], "600 K": [3.2, 3.2, 3.3, 3.8], "900 K": [3.7, 3.7, 3.8, 4.3]}, "seebeck_mass_in_electron_masses": {"300 K": [3.1, 3.1, 3.1, 2.3], "600 K": [2.5, 2.5, 2.4, 1.9], "900 K": [1.9, 1.9, 1.9, 1.5]}, "highest_power_factor_over_relaxation_time_1e10_W_per_m_K2_s": {"300 K": 7.2, "600 K": 11, "900 K": 12}, "doping_at_that_power_factor_per_cm3": {"300 K": 3e+20, "600 K": 4e+20, "900 K": 4e+20}, "seebeck_coefficient_at_that_power_factor_microvolt_per_K": {"300 K": -171, "600 K": -183, "900 K": -192}, "gap_of_these_bands_eV": 2.71}, "structure": {"cell": {"a": 5.673, "b": 6.899, "c": 11.709, "alpha": 94.99, "beta": 89.2, "gamma": 106.85}, "sites": [["Cd", "1a", 0, 0, 0], ["H", "2i", 0.0337, 0.6289, 0.8833], ["H", "2i", 0.0848, 0.7133, 0.2976], ["H", "2i", 0.1431, 0.2954, 0.1964], ["H", "2i", 0.1183, 0.6381, 0.5005], ["H", "2i", 0.0992, 0.1422, 0.5154], ["H", "2i", 0.1279, 0.0455, 0.7134], ["H", "2i", 0.3304, 0.4155, 0.9018], ["H", "2i", 0.3564, 0.6023, 0.7581], ["H", "2i", 0.4269, 0.646, 0.9443], ["C", "2i", 0.2625, 0.7465, 0.3397], ["C", "2i", 0.2816, 0.7023, 0.4519], ["C", "2i", 0.2759, 0.1697, 0.557], ["C", "2i", 0.2928, 0.1196, 0.6678], ["C", "2i", 0.4596, 0.2933, 0.3748], ["C", "2i", 0.4753, 0.8369, 0.2812], ["C", "2i", 0.5124, 0.745, 0.5042], ["O", "2i", 0.0842, 0.2924, 0.1178], ["O", "2i", 0.1902, 0.8342, 0.1103], ["O", "2i", 0.2572, 0.2486, 0.3271], ["O", "2i", 0.3307, 0.6243, 0.6754], ["O", "2i", 0.319, 0.5506, 0.8875], ["O", "2i", 0.3828, 0.1798, 0.9305], ["S", "2i", 0.4583, 0.9294, 0.1438]], "relaxed_in": "r²SCAN+rVV10", "starting_structure": "a measured one from the Crystallography Open Database"}, "ground_state": {"method": "r²SCAN+rVV10", "program": "dft", "energy_above_hull_meV_per_atom": 162, "magnetic_order": "none"}, "notes_on_the_results": {"notes": ["The bands have a gap of 2.71 eV, against a gap of 2.71 eV without spin–orbit coupling.", "Within 0.3 eV of their bottom, the conduction bands have minima at the zone-boundary point k = (0.5, 0, 0) (one valley). Here k is in the reciprocal axes of the conventional cell. Valleys with a barrier of under 15 meV between them count as one. Where two bands cross, the interpolation can make the crossing look like a valley.", "The sums count the calculated bands' states within 1.2 eV of the band edges, with BoltzTraP2's limit on the Fermi function's argument (fd._FD_XMAX) set to 60. For the second set, our script finds the mean squared velocity at each energy in bins of 0.005 meV, on up to eight randomly shifted k-meshes.", "BoltzTraP2 interpolated the bands from 971 k-points that symmetry leaves distinct, and misses further points near the edges by about 1 meV. The crystal's lattice planes lie up to 11.7 Å apart, so each k-point near a band edge was put on a line of 16 across the zone, at right angles to those planes. As a check, the sums were repeated with lines of half as many, and with a Fourier series that is smoother from one line to the next, each time with other random shifts. That changes the given tables of Seebeck coefficients and conductivities by 1% or less, with a coefficient's size taken as at least 86 μV/K and at most 500.", "The remaining notes are on the crystal's structure and ground state.", "Its volume ends 7% smaller than in the measured structure from which it began. The calculation leaves out thermal and zero-point expansion."]}, "run_times": {"this_property": ["r²SCAN single point, 2 runs (47 atoms): 11 s (24 k-points) and 21 s (100 k-points) on 16 vCPUs (AMD EPYC).", "r²SCAN single point with band energies, 3 runs (47 atoms, 24 k-points): from 13 s (bands at 15 k-points) to 15 s (bands at 60 k-points) on 16 vCPUs (AMD EPYC), summing to 43 s.", "r²SCAN+SOC single point with band energies, 2 runs (47 atoms, 24 k-points): 82 s (bands at 51 k-points) and 2.6 min (bands at 162 k-points) on 16 vCPUs (Intel Xeon).", "r²SCAN+SOC single point with band energies, 4 runs (47 atoms, 24 k-points, bands at 201 k-points): 2.0 to 9.1 min each on 16 vCPUs (Intel Xeon), summing to 24 min.", "BoltzTraP2, band interpolation and Boltzmann transport, 3 runs (47 atoms, 7 bands): from 8 s (487 irreducible k-points) to 25 s (971 irreducible k-points) on 4 vCPUs (AMD EPYC), summing to 56 s.", "BoltzTraP2, band interpolation and search for valleys (47 atoms, 7 bands, 173 irreducible k-points): 2 s on 4 vCPUs (AMD EPYC).", "Together these used 8.0 vCPU-hours."]}}